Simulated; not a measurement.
{"formula": "Rb2PbP2O7", "space_group": "C2/c", "property": "band gap", "method": {"name": "HSE06, without phonons or spin–orbit coupling, but for the values that name the coupling", "program": "dft", "known_error": "In our tests on 56 compounds of Tl, Pb or Bi, HSE06 without spin–orbit coupling missed the measured gap by 0.5 eV on average, and was usually too wide."}, "notes": ["The change that spin–orbit coupling makes to the gap is from HSE06 made self-consistent with it.", "In our tests on 16 gaps under 4 eV, HSE06 with the coupling was 0.2 eV narrower than measured on average, and it can be 1 eV narrower in an ionic crystal.", "Coordinates of k are in the reciprocal axes of the conventional cell."], "caution": "The crystal's structure or ground state is in some doubt; see the notes after the results.", "structure": {"cell": {"a": 10.297, "b": 5.925, "c": 13.538, "beta": 107.43}, "sites": [["Rb", "8f", 0.1491, 0.2154, 0.6653], ["Pb", "4c", 0.25, 0.25, 0], ["P", "8f", 0.0239, 0.2762, 0.3633], ["O", "4e", 0, 0.1554, 0.25], ["O", "8f", 0.0987, 0.5029, 0.8615], ["O", "8f", 0.1054, 0.1013, 0.438], ["O", "8f", 0.1199, 0.3108, 0.1293]], "relaxed_in": "r²SCAN", "starting_structure": "a calculated one from the Open Quantum Materials Database"}, "values": {"band_gap_eV": 5.77, "gap_type": "indirect", "valence_top_at": "zone-boundary point k = (1, 0, 0)", "conduction_bottom_at": "Γ", "least_direct_gap_eV": 5.88, "least_direct_gap_at": "zone-boundary point k = (1, 0, 0)", "band_gap_with_spin_orbit_eV": 5.17, "least_direct_gap_with_spin_orbit_eV": 5.33}, "ground_state": {"method": "r²SCAN", "program": "dft", "energy_above_hull_meV_per_atom": 8, "band_gap_eV": 4.9, "band_gap_with_spin_orbit_eV": 4.29, "magnetic_order": "none"}, "notes_on_the_results": {"notes": ["The remaining notes are on the crystal's structure and ground state.", "The crystal lies 8 meV per atom above another structure of this formula, one built by analogy with a form of Na₂PbP₂O₇, in space group P-1."]}, "run_times": {"this_property": ["HSE06 single point with band energies, 2 runs (24 atoms, 15 k-points): 10 s (bands at 1 k-point) and 44 s (bands at 6 k-points) on 16 vCPUs.", "HSE06+SOC single point with band energies (24 atoms, 15 k-points, bands at 1 k-point): 55 s on 32 vCPUs (Intel Xeon).", "Together these used 44 vCPU-minutes."]}}